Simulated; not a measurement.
{"formula": "Sr3TiIrO7", "space_group": "I4mm", "property": "electric field gradients and quadrupole couplings", "method": {"name": "r²SCAN", "program": "dft", "known_error": "These runs use the DFT code's usual PAW data, as the ground state did."}, "notes": ["The gradients are for atoms at rest. Vzz is the tensor's principal value of largest size. A coupling is the size of eQVzz/h, for the isotope's tabulated quadrupole moment Q (Stone, IAEA, INDC(NDS)-0833, 2021). A site's number counts its element's sites in the structure's order.", "Spin–orbit coupling is left out, which can move the gradients at and beside Ir. In our tests it moved some heavy elements' by next to nothing, and Bi's in Bi₂Se₃ by over half.", "The gradients are those of the magnetic state, whose order, uneven filling of the orbitals or slight distortion can give a site a gradient or an asymmetry that the structure's symmetry forbids. Where it makes a site's atoms differ, the largest is given. An NQR line leaves out the hyperfine field of that order, which would split it.", "The gradient at Ir depends on how its open d shell is filled, which spin–orbit coupling, left out here, can change. In our tests on four salts of Fe with nearly degenerate d orbitals, the splittings were mostly 1.6 to 3 times too large.", "The remaining notes are on the crystal's structure and ground state.", "Without a U, r²SCAN can turn an insulating oxide or halide with moments into a metal.", "The magnetic orders were compared without spin–orbit coupling, which is strong on Ir, and can change which is lowest.", "r²SCAN can give a metal moments that are too large, or that the real one lacks, and can choose the wrong order."], "caution": "Some of these results are doubtful; see the notes after them.", "structure": {"cell": {"a": 3.918, "c": 20.424}, "sites": [["Sr", "2a", 0, 0, 0], ["Sr", "2a", 0, 0, 0.1823], ["Sr", "2a", 0, 0, 0.3693], ["Ti", "2a", 0, 0, 0.5859], ["Ir", "2a", 0, 0, 0.7816], ["O", "2a", 0, 0, 0.4907], ["O", "2a", 0, 0, 0.6822], ["O", "2a", 0, 0, 0.8812], ["O", "4b", 0, 0.5, 0.0871], ["O", "4b", 0, 0.5, 0.2792]], "relaxed_in": "r²SCAN", "starting_structure": "a calculated one, made by putting other elements into a structure from the Materials Project or the Crystallography Open Database and relaxing it with the learned potential PET-OMat"}, "values": {"sites": {"Sr1": {"Vzz_1e21_V_per_m2": -4.24, "asymmetry": 0.0, "isotope": "87Sr", "quadrupole_coupling_size_MHz": 31.3, "highest_NQR_line_MHz": 5.22}, "Sr2": {"Vzz_1e21_V_per_m2": 1.36, "asymmetry": 0.0, "isotope": "87Sr", "quadrupole_coupling_size_MHz": 10.1, "highest_NQR_line_MHz": 1.68}, "Sr3": {"Vzz_1e21_V_per_m2": -4.35, "asymmetry": 0.0, "isotope": "87Sr", "quadrupole_coupling_size_MHz": 32.1, "highest_NQR_line_MHz": 5.35}, "Ti": {"Vzz_1e21_V_per_m2": -0.49, "asymmetry": 0.0, "isotope": "49Ti", "quadrupole_coupling_size_MHz": 2.91, "highest_NQR_line_MHz": 0.623}, "Ir": {"Vzz_1e21_V_per_m2": -10.4, "asymmetry": 0.0, "Vzz_axis": "along c (towards a neighbouring O)", "isotope": "191Ir", "quadrupole_coupling_size_MHz": 205, "highest_NQR_line_MHz": 103}, "O1": {"Vzz_1e21_V_per_m2": -0.18, "asymmetry": 0.0, "isotope": "17O", "quadrupole_coupling_size_MHz": 0.111, "highest_NQR_line_MHz": 0.033}, "O2": {"Vzz_1e21_V_per_m2": 8.35, "asymmetry": 0.0, "isotope": "17O", "quadrupole_coupling_size_MHz": 5.17, "highest_NQR_line_MHz": 1.55}, "O3": {"Vzz_1e21_V_per_m2": 9.02, "asymmetry": 0.0, "isotope": "17O", "quadrupole_coupling_size_MHz": 5.59, "highest_NQR_line_MHz": 1.68}, "O4": {"Vzz_1e21_V_per_m2": 1.6, "asymmetry": 0.84, "isotope": "17O", "quadrupole_coupling_size_MHz": 0.988, "highest_NQR_line_MHz": 0.268}, "O5": {"Vzz_1e21_V_per_m2": 13.5, "asymmetry": 0.05, "isotope": "17O", "quadrupole_coupling_size_MHz": 8.34, "highest_NQR_line_MHz": 2.5}}}, "ground_state": {"method": "r²SCAN", "program": "dft", "energy_above_hull_meV_per_atom": 22, "magnetic_order": "ferromagnetic", "kind_of_order_is_decided_in_this_method": false}, "notes_on_the_results": {"notes": ["By Löwdin's projections in the DFT code, Ir's d orbitals hold 7.01 electrons, and dxy + dx²−y² − (dxz + dyz)/2 − dz² is −0.13, with z along the axis of Vzz. These counts move charge from anions to cations, so they compare only between sites with like neighbours, and to about 0.03 electron. A positive imbalance makes Vzz more positive, but uneven p orbitals, which aren't counted, often outweigh it.", "The gradient at Ir is less sure than the known error says.", "At Sr1, Sr2, Sr3, Ti, O1, O2, O3, O4 and O5, a coarser mesh of k-points may change the gradient by up to a quarter, or by 0.04 × 10²¹ V/m² where it is small.", "Where the asymmetry is near 1, Vzz's sign and axis say little.", "The remaining notes are on the crystal's structure and ground state.", "The magnetic order is undecided, since the lowest states are too close to rank with confidence.", "The Ir ions lie on a symmetry axis and, by a rough count from the net moment, may have their d level partly filled. Uniform strains that split it led to no clearly lower state, but no run started from a Jahn–Teller distortion that alternates from ion to ion. So r²SCAN could have missed a gap that needs such a distortion, or an order of the orbitals or charges."]}, "run_times": {"this_property": ["r²SCAN single point with electric field gradients (12 atoms, 1,152 k-points, spin-polarised): 4.1 min on 4 vCPUs (Intel Xeon).", "r²SCAN single point with electric field gradients on a coarser k-mesh as a check (12 atoms, 675 k-points, spin-polarised): 2.7 min on 4 vCPUs (Intel Xeon).", "r²SCAN single point (12 atoms, 784 k-points, spin-polarised): 45 s on 16 vCPUs (AMD EPYC).", "Together these used 39 vCPU-minutes."]}}